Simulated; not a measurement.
{"step": "HCl* + O* → OH* + Cl*", "face": "Ti₅Si₃(0001)", "about": "Part of a network of reactions for the thermal atomic layer deposition of Ti5Si3 on itself. The slab was cut from the crystal at rev-vdW-DF2's lattice (a = 7.444, c = 5.105 Å), and is 7.7 Å thick, with its lowest 53% of atoms held and Si and Ti outermost. In rev-vdW-DF2 it had the lowest surface energy of 13 endings of 3 low-index faces that aren't polar, each in its smallest cell, at chemical potentials midway between those of the film's equilibria with its two neighbouring solids. It's a magnet in rev-vdW-DF2, with up to 0.3 μB on an atom, and the learned potentials that proposed its structures take no spin. In rev-vdW-DF2's tests of this slab with Cl, CO and an adatom, a finer k-mesh than the energies' moved an energy of adsorption by up to 0.005 eV (0.2%), and more held layers by 0.08 eV (3.8%), where the percentages are of those energies' mean size. The moments lie in the slab's held underside, and the calculated crystal has none. They vary by a few μB a cell with the method and the k-mesh, at little cost in energy. r²SCAN+rVV10 would make the clean slab a stronger magnet, and 10 meV an atom lower than without spin, but that state isn't used.", "method": "Plane-wave PAW DFT in our DFT code. rev-vdW-DF2 made the structures and vibrations, from starts that learned potentials proposed, and r²SCAN+rVV10, optB88-vdW and RPBE are single points on those structures. optB88-vdW is close kin to rev-vdW-DF2, so their agreement shows little, and RPBE has no dispersion, so it binds large fragments too weakly. A star marks what is adsorbed. Each fragment is alone in its cell on a clean face, where a film that grows is crowded and rough. Energies are electronic, with no zero-point energy unless they say so. The slab is Ti54Si36, with its lowest 48 atoms held, in a cell of 1.44 nm² by 22.5 Å, with a dipole correction. Its k-mesh is 2×2 shifted for structures and 3×3 shifted for energies, which are extrapolated from a Gaussian smearing of 0.2 eV. Each energy had a search for lower electronic states. rev-vdW-DF2's also tested for a magnet, and the other methods have spin only where it found one. Wavenumbers are with the slab held still, so by the reduced mass the stretch of a bond to one of its atoms is too low, by up to about half where that atom is much the lighter. Reactants and products are each at their lowest found, and apart, from runs that aren't among those timed here. Atoms count as bonded within 1.22 times the sum of their covalent radii plus 0.1 Å, and hollows of different stacking aren't told apart.", "search": "The learned potential PET-MAD began 18 scans and 40 guesses with the bonds half made, and refined the lowest, which it also tried at 24 other places. Another learned potential climbed from 32 copies of the lowest tops. DFT tried 1 of the lowest paths, and a lower one may exist. Moves between sites and conformers are taken to be faster than the step. One calculator jumped between all these structures, which is the likely cause of any warning on its trajectory's energy.", "known_errors": ["Against 15 barriers of small molecules on Ru, Rh, Ir and NiAl, derived from measurements (three are those of functionals that match molecular beams, one of them RPBE), the mean absolute error was 0.41 eV (46% of the mean size) in rev-vdW-DF2, 0.50 (55%) in r²SCAN+rVV10, 0.35 (39%) in optB88-vdW and 0.16 (18%) in RPBE. On average rev-vdW-DF2 put the 7 from the gas 0.56 eV (77%) too low, the 5 splittings on the surface 0.29 eV (31%) too low and the 3 recombinations 0.28 eV (22%) too high. In rev-vdW-DF2, 29 differences between them of over 0.2 eV (0.87 on average) were 58% off, and 86% had the right sign. So rev-vdW-DF2 missed our pass mark (0.2 eV and 25%, with differences under 50% off and 85% right in sign). RPBE met it. Trends between faces are barely tested. No measured case had a halogen, a precursor or a large ligand, or was on Mo or a silicide.", "A random 162 steps were searched again on PET-MAD alone, about three times as hard and from another seed. In rev-vdW-DF2 its top was over 0.1 eV lower (about 14% of a typical barrier) in 24, and that much higher in 11. Only 10 of the lower ones were converged saddles that lead to the products, and those were at most 0.5 eV lower.", "As a test of the program alone, VASP made r²SCAN+rVV10 single points on the same structures for 1099 steps of smaller fragments without spin. Its barriers differed from our DFT code's by a mean 0.004 eV (0.6% of their mean size), and by at most 0.03."], "outcome": "The top is a saddle that was converged on DFT's forces, with a negative curvature along its mode. DFT relaxations from its two sides gave the structures before and after it. Those could stop at 0.05 eV/Å, so either may be a shelf and no true minimum.", "top_above_the_reactants_eV": {"rev-vdW-DF2": 0.31, "r²SCAN+rVV10": 0.27, "optB88-vdW": 0.36, "RPBE": 0.03, "range": "0.33 eV, 136% of their mean size (0.09 eV without RPBE)"}, "reaction_energy_eV": {"rev-vdW-DF2": -1.23, "r²SCAN+rVV10": -1.37, "optB88-vdW": -1.15, "RPBE": -1.34, "range": "0.22 eV, 17% of their mean size (0.22 eV without RPBE)", "signs": "agree"}, "rates": {"about": "By transition-state theory, at kT/h over the highest in free energy of the top and the two sides, with no tunnelling, diffusion or count of equivalent paths. Where two fragments meet, a constant is per site, and is to be multiplied by both coverages. The adsorbate's atoms vibrate harmonically on a rigid slab, with imaginary modes and those under 50 cm⁻¹ raised to that, which understates the entropy of what is loosely bound.", "°C": [200, 300, 400], "forward": {"rev-vdW-DF2_zero_point_change_to_the_top_eV": -0.01, "rev-vdW-DF2_prefactor_over_the_top_at_300_°C_per_s": "1.6e+12", "log10_rate_constant_per_s": {"rev-vdW-DF2": [9.1, 9.6, 10.0], "r²SCAN+rVV10": [9.5, 9.9, 10.3], "optB88-vdW": [8.4, 9.1, 9.6], "RPBE": [12.0, 12.1, 12.1], "range": [3.6, 3.0, 2.5], "range_without_RPBE": [1.1, 0.8, 0.7]}}, "backward": {"rev-vdW-DF2_zero_point_change_to_the_top_eV": -0.11, "rev-vdW-DF2_prefactor_over_the_top_at_300_°C_per_s": "3.4e+13", "log10_rate_constant_per_s": {"rev-vdW-DF2": [-1.7, 1.0, 2.9], "r²SCAN+rVV10": [-2.8, 0.1, 2.1], "optB88-vdW": [-1.5, 1.2, 3.1], "RPBE": [0.1, 2.5, 4.2], "range": [2.9, 2.4, 2.1], "range_without_RPBE": [1.3, 1.1, 1.0]}}}, "in_rev-vdW-DF2": {"apart": {"HCl*": "Cl to 1 Ti", "O*": "O to 6 Ti", "Cl*": "Cl to 3 Ti", "OH*": "O to 3 Ti"}, "along_the_path": {"before": {"eV_against_the_top_on_the_structures_mesh": -0.01, "parting_Cl1–H2_Å": 1.3, "forming_H2–O3_Å": 2.42, "bonded": "Cl to 1 Ti; O to 3 Ti"}, "top": {"eV_against_the_top_on_the_structures_mesh": 0.0, "parting_Cl1–H2_Å": 1.32, "forming_H2–O3_Å": 1.89, "bonded": "Cl to 1 Ti; O to 3 Ti"}, "after": {"eV_against_the_top_on_the_structures_mesh": -0.42, "parting_Cl1–H2_Å": 2.18, "forming_H2–O3_Å": 0.99, "bonded": "Cl to 1 Ti; O to 3 Ti"}}, "at_the_top": {"bonds_to_the_slab_Å": {"Cl1–Ti(s)": [2.71], "O3–Ti(s)": [1.93, 1.93, 2.02]}, "own_bonds_Å": {"Cl1–H2": 1.32}, "bader_charge_e": "not given, as its basins were doubtful", "work_function_eV": {"clean": 4.54, "with_it": 4.39}, "d_band_centre_of_the_bonded_atoms_when_clean_eV": 0.95, "moment_of_the_cell_μB": {"clean": 2.07, "with_it": 2.51}, "largest_move_of_a_slab_atom_Å": 0.27, "wavenumbers_cm-1": "60i 51 105 205 350 379 449 478 2496", "structure_Å": "Cl1 0.00 0.00 2.65; H2 0.00 1.30 2.41; O3 0.00 2.23 0.77; Ti(s) 0.00 0.37 -0.04; Ti(s) -1.49 2.99 -0.19; Ti(s) 1.50 2.99 -0.19"}}, "doubts": ["Some of these results are doubtful; see the notes after them."], "notes_on_the_results": {"doubts": ["HCl* has no spin in r²SCAN+rVV10, which would make the slab a stronger magnet. Its energy includes rev-vdW-DF2's change with spin less the clean slab's, of -0.01 eV.", "HCl* had the program's warning on its electronic state: unconfirmed state.", "O* has no spin in r²SCAN+rVV10, which would make the slab a stronger magnet. Its energy includes rev-vdW-DF2's change with spin less the clean slab's, of -0.02 eV.", "O* had the program's warning on its electronic state: unconfirmed state.", "O* has an atom of O sunk below the slab's outer ones, and lies 0.24 eV in rev-vdW-DF2 under its lowest pose without that. Sites under a face weren't sought, so another face's or fragment's may have been missed.", "Cl* has no spin in r²SCAN+rVV10, which would make the slab a stronger magnet. Its energy includes rev-vdW-DF2's change with spin less the clean slab's, of -0.03 eV.", "Cl* had the program's warning on its electronic state: unconfirmed state.", "OH* has no spin in r²SCAN+rVV10, which would make the slab a stronger magnet. Its energy includes rev-vdW-DF2's change with spin less the clean slab's, of -0.04 eV.", "OH* had the program's warning on its electronic state: unconfirmed state.", "The top has no spin in r²SCAN+rVV10, which would make the slab a stronger magnet. Its energy includes rev-vdW-DF2's change with spin less the clean slab's, of -0.02 eV.", "The top had the program's warning on its electronic state: unconfirmed state."]}, "run_times": ["a search for a fragment's poses with the learned potential PET-MAD (92 atoms): 271 s on 16 vCPUs (AMD EPYC).", "a search for a step's saddles with the learned potential PET-MAD (93 atoms): 2,735 s on 16 vCPUs (Intel Xeon).", "rev-vdW-DF2 search for a saddle and its ends in our DFT code, with the learned potential PET-MAD choosing the steps (93 atoms): 1,446 s on 16 vCPUs (Intel Xeon).", "rev-vdW-DF2 relaxation of a slab in our DFT code (90 atoms): 360 s on 16 vCPUs (AMD EPYC).", "rev-vdW-DF2 single point on a slab in our DFT code, with a search for lower electronic states, 5 runs (90 to 93 atoms): 105 to 4,700 s each on 16 vCPUs (AMD EPYC, Intel Xeon).", "r²SCAN+rVV10 single point on a slab in our DFT code, with a search for lower electronic states, 2 runs (90 to 93 atoms): 187 to 322 s each on 16 vCPUs (AMD EPYC, Intel Xeon).", "optB88-vdW single point on a slab in our DFT code, with a search for lower electronic states, 2 runs (90 to 93 atoms): 1,036 to 1,603 s each on 16 vCPUs (AMD EPYC, Intel Xeon).", "RPBE single point on a slab in our DFT code, with a search for lower electronic states, 2 runs (90 to 93 atoms): 753 to 799 s each on 16 vCPUs (AMD EPYC).", "searches for saddles and their ends with a learned potential, and not DFT (93 atoms): 31 s on one shared H100.", "rev-vdW-DF2 force constants of an adsorbate by finite differences in our DFT code (93 atoms): 1,104 s on 16 vCPUs (Intel Xeon)."]}